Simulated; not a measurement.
{"formula": "C6H4CuN4O2", "space_group": "P2_1/c", "property": "refractive index and optical absorption", "method": {"name": "r²SCAN+rVV10 by independent particles, moved to HSE06's gap, without excitons, local fields, phonons or spin–orbit coupling", "program": "dft", "known_error": "We have no test on magnets, and in our tests on 54 other crystals with direct gaps over 1.2 eV, it missed the refractive index measured below the gap by 3% on average."}, "notes": ["The onsets share the error of HSE06's gap. In our tests on nine magnetic oxides of copper, HSE06's gap was always wider than the measured one, by 1.4 eV on average.", "Coordinates of k are in the reciprocal axes of the conventional cell.", "The remaining notes are on the crystal's structure and ground state.", "r²SCAN makes azides too stable beside N₂. So an azide can seem stable though the real one would release energy by giving off N₂.", "Without a U, the gap in r²SCAN+rVV10 of a compound with moments on an open d shell can be several times too narrow.", "r²SCAN+rVV10 can choose the wrong magnetic order, or give one to a crystal that really has none."], "caution": "Some of these results are doubtful; see the notes after them.", "values": {"refractive_index_at_long_wavelengths": 1.84, "electronic_permittivity": 3.38, "refractive_index_at_589_nm": 1.89, "refractive_index_at_589_nm_by_polarisation": {"at 11° from a": 1.73, "along b": 1.81, "at 13° from c": 2.11}, "birefringence_at_long_wavelengths": 0.339, "birefringence_at_589_nm": 0.374, "abbe_number": 22, "onset_of_direct_absorption_at_1_per_μm_eV": 3.39, "onset_above_band_gap_eV": 0.18, "onset_of_direct_absorption_at_10_per_μm_eV": 3.96, "direct_absorption_at_589_nm_per_μm": 0, "efficiency_of_an_ideal_solar_cell_0.5_μm_thick_by_direct_absorption_percent": 1.6}, "structure": {"cell": {"a": 4.813, "b": 13.8, "c": 11.606, "beta": 114.17}, "sites": [["Cu", "4e", 0.0845, 0.091, 0.4426], ["C", "4e", 0.0078, 0.6581, 0.471], ["C", "4e", 0.1774, 0.0842, 0.1008], ["C", "4e", 0.1903, 0.0675, 0.2203], ["C", "4e", 0.1549, 0.6903, 0.3012], ["C", "4e", 0.1798, 0.7115, 0.4221], ["C", "4e", 0.3845, 0.7092, 0.9986], ["O", "4e", 0.3327, 0.6723, 0.0857], ["O", "4e", 0.4002, 0.1852, 0.5329], ["N", "4e", 0.0296, 0.1204, 0.2686], ["N", "4e", 0.1043, 0.041, 0.6073], ["N", "4e", 0.2089, 0.0791, 0.7095], ["N", "4e", 0.3075, 0.114, 0.8079], ["H", "4e", 0.0223, 0.6738, 0.5646], ["H", "4e", 0.3111, 0.04, 0.0655], ["H", "4e", 0.3338, 0.0117, 0.2814], ["H", "4e", 0.2845, 0.7295, 0.259]], "relaxed_in": "r²SCAN+rVV10", "starting_structure": "a measured one from the Crystallography Open Database"}, "ground_state": {"method": "r²SCAN+rVV10", "program": "dft", "energy_above_hull_meV_per_atom": 313, "magnetic_order": "antiferromagnetic", "kind_of_order_is_decided_in_this_method": false}, "notes_on_the_results": {"notes": ["Every transition is moved up by 1.91 eV, which makes the least direct gap 3.24 eV, as in HSE06. The band gap in HSE06 is 3.20 eV, and without phonons nothing is absorbed between the two.", "The transition across r²SCAN+rVV10's least direct gap, at the zone-boundary point k = (0.5, 0.5, 0), is forbidden or nearly so: its Kane energy 2|p|²/m is under 0.01 eV. The first transition at that point whose mean Kane energy is 1 eV or more lies 2.68 eV higher.", "Some polarisation reaches 1 per μm at 3.25 eV, and each has done so by 3.45 eV. But they don't all reach it at once until 3.81 eV.", "Up to 10 eV, the mean ε₂, smoothed by 0.1 eV, has 5 peaks, of which the lowest in energy and the most prominent are 0.97 at 4.1 eV, 3.4 at 6.0 eV, 4.8 at 6.6 eV and 4.5 at 7.3 eV.", "The shift exceeds the gap that it corrects, so the strength of the absorption near the edge is uncertain. Where that absorption is strong, the index is uncertain too, even at long wavelengths. In a magnet one shift for all transitions is crude, and those within an ion's own shell, which colour many such crystals, are missing. Local fields, which are strong in a molecule or a molecular ion, would lower the index most along its bonds, and can halve the birefringence, though they hardly changed a carbonate's.", "The remaining notes are on the crystal's structure and ground state.", "The magnetic order is undecided, since the lowest states are too close to rank with confidence.", "The gap depends on the order: in r²SCAN+rVV10 and on the same k-points, another state, with a net moment of 1.0 μB per formula unit, has a gap that is 0.06 eV narrower."]}, "run_times": {"this_property": ["HSE06 single point with band energies (68 atoms, 12 k-points, bands at 5 k-points, spin-polarised): 3.0 min on 32 vCPUs (Intel Xeon).", "r²SCAN+rVV10 single point with independent-particle optics (68 atoms, 56 k-points, 326 bands, k·p interpolation between the k-points, spin-polarised): 2.3 min on 16 vCPUs (AMD EPYC).", "r²SCAN+rVV10 single point with independent-particle optics (68 atoms, 56 k-points, 1 k-point for the optics, 82 empty bands, spin-polarised): 2.1 min on 16 vCPUs (AMD EPYC).", "Together these used 2.8 vCPU-hours."]}}